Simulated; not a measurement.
{"formula": "LaCo2Ga2", "space_group": "Fmmm", "property": "plasma frequency and Fermi velocity", "method": {"name": "r²SCAN", "program": "The DFT code and BoltzTraP2 26.3.1", "known_error": "In our tests on 28 metals, its plasma frequencies missed the measured ones by 13% in the median and were mostly too high, most of all in the magnets Fe and FeSn, at 1.7 and 2.6 times the measured."}, "notes": ["BoltzTraP2 interpolated the bands from 6141 irreducible k-points. The sums over the Fermi surface are at 300 K, without spin–orbit coupling. The plasma frequency is Drude's, unscreened. All electrons are taken to have one mean free path λ, which isn't calculated. Correlations that make electrons heavier are left out.", "These are the figures of the magnetic order that is given, and can change much with that order.", "The remaining notes are on the crystal's structure and ground state.", "r²SCAN puts the magnetic metals Cr, Fe and Co too low in energy beside many of their compounds, so one that has been made can seem unstable, most of all where that element is among its competing phases.", "r²SCAN can give a metal moments that are too large, or that the real one lacks, and can choose the wrong order."], "caution": "The crystal's structure or ground state is in some doubt; see the notes after the results.", "values": {"plasma_frequency_eV": 2.25, "rms_fermi_velocity_1e5_m_per_s": 2.82, "resistivity_times_mean_free_path_1e-16_ohm_m2": 30.0, "lowest_plasma_frequency_eV": 1.58, "highest_plasma_frequency_eV": 2.55, "resistivity_times_mean_free_path_along_best_axis_1e-16_ohm_m2": 23.8, "resistivity_times_mean_free_path_along_worst_axis_1e-16_ohm_m2": 54.3}, "structure": {"cell": {"a": 5.622, "b": 6.452, "c": 9.643}, "sites": [["La", "4a", 0, 0, 0], ["Co", "8i", 0, 0, 0.3835], ["Ga", "8f", 0.25, 0.25, 0.25]], "relaxed_in": "r²SCAN", "starting_structure": "a calculated one from the Alexandria database"}, "ground_state": {"method": "r²SCAN", "program": "dft", "energy_above_hull_meV_per_atom": 195, "magnetic_order": "antiferromagnetic"}, "notes_on_the_results": {"notes": ["The plasma frequency is 2.55 eV along a, 2.47 along b and 1.58 along c, with a root mean square of 2.25. On their own k-mesh, these sums have 0.42 states per eV and atom at the Fermi level.", "The resistivity times λ is 23.8 × 10⁻¹⁶ Ω m² along a, 25.3 along b and 54.3 along c, with a harmonic mean of 30.0.", "The remaining notes are on the crystal's structure and ground state.", "Another structure of this formula, one from Alexandria in space group I4/mmm, lies 50 meV per atom below the crystal.", "In its magnetic order, a distortion shifts atoms by up to 0.04 Å, which is averaged out in the structure that is given."]}, "run_times": {"this_property": ["r²SCAN single point with band energies, 31 runs (20 atoms, 288 k-points, spin-polarised): from 68 s (bands at 51 k-points) to 6.5 min (bands at 320 k-points) on 16 vCPUs, summing to 1.7 h.", "BoltzTraP2, band interpolation and Boltzmann transport, 5 runs (20 atoms, 16 bands): from 3 s (51 irreducible k-points) to 36 s (2,178 irreducible k-points) on 4 vCPUs (AMD EPYC), summing to 52 s.", "BoltzTraP2, band interpolation and Boltzmann transport (20 atoms, 16 bands, 6,141 irreducible k-points): 3.5 min on 32 vCPUs (AMD EPYC).", "Together these used 29 vCPU-hours."]}}